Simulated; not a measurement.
{"material": "amorphous Si₀.₇Hf₀.₃O₂ on Ga₂AsP", "family": "amorphous insulators on silicon, germanium and other cubic channels", "design": {"channel": "Ga2AsP", "host": "Si", "guest": "Hf", "share": 0.3, "nitrogen": 0}, "what": "one cell of amorphous Si₀.₇Hf₀.₃O₂", "formula": "Hf11O74Si26", "method": "Quenched from the melt with the learned potential PET-MAD, which also gave the vibrations, and relaxed with its cell in r²SCAN (our DFT code). The gap with vibrations is from one snapshot, so its difference from the gap at rest is noisy. A gap is at Γ. It passes over one filled level for every 20 anions, and up to as many empty ones that are spread over fewer than ten atoms. The optical permittivity is from r²SCAN in VASP.", "check_against_measurements": {"summary": "This method failed its check, against internal photoemission from one group on 12 channels and photoemission from seven groups on silicon. Between channels, a change in the insulator's conduction edge over the channel's valence edge was 0.68 eV off (root mean square), where 0.5 was allowed and predicting no change gives 0.70. A change of insulator was 0.69 eV off for electrons, against 0.64, and 0.87 for holes, against 0.92. Without silica, both were about twice as far off as predicting no change. Against internal photoemission, the conduction edges of insulators other than silica lay 0.5 eV too low on silicon, on average, and 0.5 eV too high on germanium. Barriers for holes were 0.7 eV too high on average, and Al₂O₃'s and HfO₂'s on silicon 0.9 to 2.3 eV too high. Nine of the alloy channels weren't compared, SiGe among them. The channel's gap, which the barrier for electrons subtracts, is unchecked, as are the density, the permittivity and the bonds.", "properties": {}}, "caveats": ["By our own rule, a cell is partly crystallised if its cations' strongest Bragg peak is over half a perfect crystal's. Glassy ones have 0.15 to 0.4 of it, and some lie between.", "The hybrid's gaps of these glasses can miss those of real films by about 2 eV either way. Silica's is 9.9 eV against a measured 8.9 (Afanas'ev and Stesmans, 2000)."], "quench_ps": 13.8, "partly_crystallised": false, "density_g_cm3": 3.359, "optical_permittivity_zz": 2.321, "gap_ev": {"r2scan": 5.598, "hse06": 6.633, "dielectric_dependent_pbe0": 9.173, "dielectric_dependent_pbe0_with_vibrations": 8.801}, "cations": {"Hf": {"anions_around": 4.727, "median_bond_angstrom": 1.95}, "Si": {"anions_around": 4.0, "median_bond_angstrom": 1.623}}, "largest_force_left_ev_angstrom": 0.051, "structure_from_learned_potential": {"lattice_angstrom": [[12.277, 0.0, 0.0], [0.0, 12.277, 0.0], [0.0, 0.0, 12.277]], "sites_fractional": [["O", 0.7848, 0.1081, 0.2264], ["O", 0.2598, 0.3273, 0.5001], ["O", 0.6154, 0.0623, 0.4188], ["O", 0.311, 0.618, 0.6013], ["Si", 0.8871, 0.0733, 0.3065], ["Si", 0.4821, 0.0628, 0.4248], ["Hf", 0.8155, 0.7989, 0.3412], ["Si", 0.6993, 0.7113, 0.1468], ["O", 0.4391, 0.0601, 0.2986], ["O", 0.4216, 0.7316, 0.8119], ["O", 0.7066, 0.8449, 0.1648], ["Si", 0.307, 0.9486, 0.5345], ["O", 0.6711, 0.8363, 0.6913], ["O", 0.788, 0.8955, 0.9399], ["O", 0.0672, 0.2216, 0.4708], ["Si", 0.9637, 0.3801, 0.6635], ["Hf", 0.3022, 0.4291, 0.3824], ["O", 0.9424, 0.7636, 0.9919], ["O", 0.2575, 0.3169, 0.0999], ["Hf", 0.281, 0.1273, 0.738], ["O", 0.9987, 0.1637, 0.9123], ["Si", 0.8666, 0.658, 0.9676], ["O", 0.4481, 0.1728, 0.4879], ["Si", 0.8008, 0.5596, 0.7458], ["O", 0.4244, 0.2346, 0.7002], ["O", 0.7105, 0.4841, 0.808], ["Si", 0.3248, 0.2684, 0.2015], ["O", 0.5747, 0.663, 0.1528], ["O", 0.153, 0.5292, 0.051], ["O", 0.997, 0.4656, 0.1858], ["O", 0.0814, 0.393, 0.602], ["O", 0.7445, 0.6179, 0.6436], ["O", 0.7596, 0.0624, 0.772], ["Si", 0.0291, 0.4555, 0.3124], ["O", 0.143, 0.7234, 0.3407], ["O", 0.0193, 0.3655, 0.9933], ["O", 0.7442, 0.2784, 0.8359], ["O", 0.5118, 0.6564, 0.5383], ["O", 0.9864, 0.3229, 0.7788], ["Si", 0.0811, 0.0613, 0.9336], ["Si", 0.7124, 0.1525, 0.8561], ["Si", 0.4072, 0.5837, 0.5163], ["O", 0.894, 0.9548, 0.1049], ["O", 0.9446, 0.7544, 0.422], ["O", 0.7759, 0.6719, 0.2464], ["O", 0.5364, 0.9177, 0.869], ["O", 0.8579, 0.1729, 0.4049], ["O", 0.2363, 0.6571, 0.906], ["Si", 0.4527, 0.7037, 0.1209], ["O", 0.1498, 0.0923, 0.0442], ["Si", 0.6547, 0.3672, 0.7919], ["Si", 0.2243, 0.7182, 0.5976], ["O", 0.5697, 0.0289, 0.1243], ["O", 0.3956, 0.7658, 0.2219], ["O", 0.1813, 0.0633, 0.8458], ["O", 0.8425, 0.6458, 0.8371], ["O", 0.4745, 0.7879, 0.0211], ["Si", 0.052, 0.6803, 0.4246], ["Hf", 0.6871, 0.9266, 0.816], ["O", 0.5387, 0.3444, 0.8594], ["Si", 0.0303, 0.4797, 0.0591], ["Si", 0.9139, 0.8919, 0.9924], ["Hf", 0.6821, 0.1909, 0.3565], ["O", 0.2458, 0.2015, 0.2816], ["O", 0.6199, 0.3448, 0.668], ["O", 0.2743, 0.8205, 0.5296], ["Si", 0.4446, 0.8318, 0.9017], ["O", 0.8961, 0.307, 0.5724], ["O", 0.3483, 0.5836, 0.3975], ["O", 0.9483, 0.3615, 0.3627], ["Si", 0.4845, 0.2295, 0.8193], ["Hf", 0.2596, 0.198, 0.9946], ["O", 0.0112, 0.0965, 0.2811], ["O", 0.3906, 0.3564, 0.2714], ["Hf", 0.7317, 0.0005, 0.1013], ["O", 0.3632, 0.6111, 0.0782], ["O", 0.3984, 0.1766, 0.1292], ["O", 0.5801, 0.21, 0.237], ["Si", 0.9425, 0.2678, 0.4541], ["Hf", 0.6491, 0.7258, 0.5806], ["O", 0.9005, 0.4905, 0.6924], ["Hf", 0.2393, 0.7962, 0.2387], ["Si", 0.2876, 0.7499, 0.8288], ["Si", 0.044, 0.2868, 0.8907], ["O", 0.0094, 0.5605, 0.3885], ["O", 0.2072, 0.95, 0.2398], ["O", 0.5812, 0.1413, 0.8251], ["O", 0.7049, 0.7886, 0.4498], ["Hf", 0.5089, 0.3082, 0.5569], ["O", 0.8591, 0.9551, 0.3488], ["O", 0.7511, 0.6703, 0.0309], ["Si", 0.1503, 0.2879, 0.5563], ["O", 0.1772, 0.28, 0.8827], ["O", 0.1575, 0.4292, 0.3197], ["O", 0.3132, 0.8654, 0.8958], ["O", 0.1096, 0.68, 0.5453], ["Hf", 0.1646, 0.0739, 0.3249], ["O", 0.2112, 0.7582, 0.7229], ["O", 0.6306, 0.3043, 0.4508], ["O", 0.0117, 0.9507, 0.9255], ["O", 0.4291, 0.9565, 0.4822], ["Si", 0.501, 0.1135, 0.1932], ["O", 0.9382, 0.5557, 0.005], ["O", 0.3808, 0.175, 0.884], ["Si", 0.2365, 0.6304, 0.0355], ["O", 0.3143, 0.9967, 0.657], ["O", 0.4345, 0.4508, 0.522], ["O", 0.1762, 0.2036, 0.6519], ["O", 0.7288, 0.1069, 0.9777], ["O", 0.1905, 0.7345, 0.1021], ["O", 0.2192, 0.0185, 0.4654]]}, "structure_after_r2scan": {"lattice_angstrom": [[12.183, -0.495, -0.285], [-0.495, 12.412, -0.26], [-0.285, -0.26, 12.708]], "sites_fractional": [["O", 0.7754, 0.0972, 0.2458], ["O", 0.2627, 0.3476, 0.5202], ["O", 0.6083, 0.0793, 0.4283], ["O", 0.3317, 0.6237, 0.5849], ["Si", 0.8738, 0.0669, 0.3279], ["Si", 0.474, 0.0766, 0.4312], ["Hf", 0.8472, 0.7933, 0.353], ["Si", 0.6873, 0.7268, 0.1227], ["O", 0.4294, 0.0714, 0.3071], ["O", 0.4043, 0.6905, 0.8055], ["O", 0.6724, 0.8524, 0.1015], ["Si", 0.2998, 0.9518, 0.5336], ["O", 0.7078, 0.8456, 0.6635], ["O", 0.814, 0.8779, 0.8951], ["O", 0.0664, 0.24, 0.4854], ["Si", 0.968, 0.3866, 0.6717], ["Hf", 0.3069, 0.427, 0.3951], ["O", 0.9395, 0.7796, 0.0249], ["O", 0.263, 0.3292, 0.1242], ["Hf", 0.2753, 0.1341, 0.7379], ["O", 0.9842, 0.1633, 0.909], ["Si", 0.8748, 0.6632, 0.9928], ["O", 0.4442, 0.1846, 0.4949], ["Si", 0.8267, 0.5553, 0.7744], ["O", 0.4234, 0.242, 0.7055], ["O", 0.7461, 0.4699, 0.8337], ["Si", 0.3189, 0.2623, 0.2162], ["O", 0.5649, 0.6635, 0.1313], ["O", 0.1401, 0.5155, 0.0408], ["O", 0.0042, 0.4268, 0.1782], ["O", 0.0925, 0.4018, 0.6296], ["O", 0.7544, 0.6134, 0.6888], ["O", 0.7182, 0.0682, 0.7658], ["Si", 0.0317, 0.4455, 0.3031], ["O", 0.1875, 0.7, 0.3165], ["O", 0.971, 0.3752, 0.9754], ["O", 0.7347, 0.2649, 0.8644], ["O", 0.5426, 0.6634, 0.5437], ["O", 0.9682, 0.3105, 0.7714], ["Si", 0.0762, 0.0753, 0.929], ["Si", 0.6811, 0.1413, 0.8636], ["Si", 0.4344, 0.5849, 0.5192], ["O", 0.8703, 0.9716, 0.0857], ["O", 0.0029, 0.7717, 0.3754], ["O", 0.7644, 0.7251, 0.2303], ["O", 0.544, 0.8766, 0.8338], ["O", 0.8585, 0.1736, 0.4175], ["O", 0.21, 0.6412, 0.8921], ["Si", 0.4464, 0.7054, 0.0958], ["O", 0.1511, 0.1203, 0.0344], ["Si", 0.6698, 0.3605, 0.8106], ["Si", 0.2351, 0.706, 0.5818], ["O", 0.5548, 0.0414, 0.1372], ["O", 0.3978, 0.7768, 0.1897], ["O", 0.1666, 0.0813, 0.838], ["O", 0.8805, 0.6386, 0.8664], ["O", 0.4697, 0.7808, 0.9973], ["Si", 0.0831, 0.6747, 0.3872], ["Hf", 0.6973, 0.9166, 0.7991], ["O", 0.548, 0.3584, 0.8648], ["Si", 0.0135, 0.4724, 0.0608], ["Si", 0.9095, 0.899, 0.9891], ["Hf", 0.6848, 0.204, 0.3728], ["O", 0.2296, 0.1911, 0.2792], ["O", 0.6368, 0.3359, 0.6874], ["O", 0.2759, 0.8226, 0.5395], ["Si", 0.4432, 0.804, 0.8763], ["O", 0.8975, 0.3282, 0.5677], ["O", 0.3836, 0.5724, 0.3988], ["O", 0.9482, 0.3604, 0.3641], ["Si", 0.4756, 0.2477, 0.8265], ["Hf", 0.25, 0.2399, 0.9954], ["O", 0.0002, 0.0764, 0.302], ["O", 0.3899, 0.342, 0.3005], ["Hf", 0.7117, 0.0078, 0.1064], ["O", 0.3495, 0.6092, 0.0568], ["O", 0.3932, 0.1831, 0.1442], ["O", 0.5836, 0.219, 0.2543], ["Si", 0.9454, 0.279, 0.4602], ["Hf", 0.6942, 0.7082, 0.5892], ["O", 0.9201, 0.4977, 0.7096], ["Hf", 0.2428, 0.7953, 0.2103], ["Si", 0.2738, 0.7193, 0.8122], ["Si", 0.0158, 0.2909, 0.8893], ["O", 0.008, 0.5659, 0.3449], ["O", 0.1938, 0.9403, 0.2256], ["O", 0.5479, 0.1472, 0.8472], ["O", 0.7825, 0.7243, 0.4685], ["Hf", 0.5201, 0.3159, 0.5716], ["O", 0.8385, 0.9505, 0.372], ["O", 0.7484, 0.6659, 0.028], ["Si", 0.1545, 0.3036, 0.5743], ["O", 0.15, 0.3095, 0.9025], ["O", 0.159, 0.4298, 0.332], ["O", 0.3152, 0.8422, 0.8632], ["O", 0.1286, 0.659, 0.5078], ["Hf", 0.1585, 0.055, 0.3197], ["O", 0.2011, 0.718, 0.7034], ["O", 0.639, 0.3118, 0.47], ["O", 0.0187, 0.9566, 0.9388], ["O", 0.4209, 0.9701, 0.4848], ["Si", 0.4931, 0.1239, 0.2067], ["O", 0.9344, 0.5699, 0.0528], ["O", 0.3613, 0.2158, 0.8845], ["Si", 0.2206, 0.6211, 0.0176], ["O", 0.301, 0.0095, 0.6501], ["O", 0.457, 0.4569, 0.5397], ["O", 0.1793, 0.2161, 0.6591], ["O", 0.7034, 0.0739, 0.967], ["O", 0.1803, 0.7254, 0.081], ["O", 0.2108, 0.0039, 0.4559]]}, "run_times": ["r²SCAN and HSE06 on the channel's crystal in our DFT code (8 atoms): 49 s on 16 vCPUs (AMD EPYC).", "melt, quench and vibrations of the glass with PET-MAD, 6 runs (111 atoms): 2,100 to 2,562 s each on 4 vCPUs (AMD EPYC).", "r²SCAN relaxation of the glass in our DFT code, 6 runs (111 atoms): 136 to 384 s each on 16 vCPUs (AMD EPYC, Intel Xeon).", "levels of the glass in our DFT code, once with HSE06 and twice with dielectric-dependent PBE0, 6 runs (111 atoms): 381 to 595 s each on 16 vCPUs (AMD EPYC, Intel Xeon).", "melt and quench of the insulator on the channel with PET-MAD, 10 runs (232 atoms): 593 to 1,825 s each on 16 vCPUs (AMD EPYC, Intel Xeon).", "r²SCAN relaxation of the stack in our DFT code, 10 runs (232 atoms): 193 to 755 s each on 16 vCPUs (AMD EPYC, Intel Xeon)."]}